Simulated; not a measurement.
{"formula": "TiTaNiAu", "space_group": "P4mm", "property": "plasma frequency and Fermi velocity", "method": {"name": "r²SCAN", "program": "The DFT code and BoltzTraP2 26.3.1", "known_error": "In our tests on 28 metals, its plasma frequencies missed the measured ones by 13% in the median and were mostly too high, most of all in the magnets Fe and FeSn, at 1.7 and 2.6 times the measured."}, "notes": ["BoltzTraP2 interpolated the bands from 312 irreducible k-points. The sums over the Fermi surface are at 300 K, without spin–orbit coupling. The plasma frequency is Drude's, unscreened. All electrons are taken to have one mean free path λ, which isn't calculated. Correlations that make electrons heavier are left out."], "structure": {"cell": {"a": 3.193, "c": 6.052}, "sites": [["Ti", "1a", 0, 0, 0], ["Ta", "1b", 0.5, 0.5, 0.2871], ["Ni", "1a", 0, 0, 0.4949], ["Au", "1b", 0.5, 0.5, 0.7523]], "relaxed_in": "r²SCAN", "starting_structure": "a calculated one from the Alexandria database"}, "values": {"plasma_frequency_eV": 4.3, "rms_fermi_velocity_1e5_m_per_s": 4.8, "resistivity_times_mean_free_path_1e-16_ohm_m2": 13.0, "lowest_plasma_frequency_eV": 3.23, "highest_plasma_frequency_eV": 4.75, "resistivity_times_mean_free_path_along_best_axis_1e-16_ohm_m2": 10.7, "resistivity_times_mean_free_path_along_worst_axis_1e-16_ohm_m2": 22.6}, "ground_state": {"method": "r²SCAN", "program": "dft", "energy_above_hull_meV_per_atom": 54, "magnetic_order": "none"}, "notes_on_the_results": {"notes": ["The plasma frequency is 4.75 eV in the ab plane and 3.23 along c, with a root mean square of 4.30. On their own k-mesh, these sums have 0.47 states per eV and atom at the Fermi level.", "The resistivity times λ is 10.7 × 10⁻¹⁶ Ω m² in the ab plane and 22.6 along c, with a harmonic mean of 13.0."]}, "run_times": {"this_property": ["r²SCAN single point with band energies, 3 runs (4 atoms, 720 k-points): from 13 s (bands at 126 k-points) to 15 s (bands at 312 k-points) on 4 vCPUs, summing to 41 s.", "BoltzTraP2, band interpolation and Boltzmann transport, 2 runs (4 atoms, 2 bands): 3 s (126 irreducible k-points) and 4 s (312 irreducible k-points) on 4 vCPUs (AMD EPYC).", "Together these used 3.2 vCPU-minutes."]}}